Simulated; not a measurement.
{"formula": "V2Ni9Cu", "space_group": "P4/mmm", "property": "magnetic moments under pressure", "method": {"name": "r²SCAN, from cells of slightly less and more volume with the shape and atoms relaxed, at 0 K", "program": "dft", "known_error": "In our tests of r²SCAN on three strongly magnetic metals, the net moment's fall with pressure was within 12% of the measured one in two of them, but three times too small in YFe₂, and in 29 crystals whose d ln m/d ln V was 1 or more, another meta-GGA found no magnetic order in half, and typically differed by a factor of two in the rest."}, "caution": "The crystal's structure or ground state is in some doubt; see the notes after the results.", "values": {"log_moment_slope_with_log_volume": 4.84, "hydrostatic_bulk_modulus_GPa": 228}, "structure": {"cell": {"a": 3.513, "c": 10.486}, "sites": [["V", "2g", 0, 0, 0.326], ["Ni", "1c", 0.5, 0.5, 0], ["Ni", "2e", 0, 0.5, 0.5], ["Ni", "2h", 0.5, 0.5, 0.3355], ["Ni", "4i", 0, 0.5, 0.17], ["Cu", "1a", 0, 0, 0]], "relaxed_in": "r²SCAN", "starting_structure": "a calculated one from the Alexandria database"}, "ground_state": {"method": "r²SCAN", "program": "dft", "energy_above_hull_meV_per_atom": 10, "magnetic_order": "ferromagnetic"}, "notes_on_the_results": {"notes": ["With 2% less and more volume (steps of 0.02 in ln V), and the shape and atoms relaxed, in the same magnetic order, the pressure changes by +4.77 and −4.34 GPa, which is a bulk modulus of 228 GPa. Each 1% of volume changes a by 0.34% and c by 0.33%.", "The integral of the spin density's size, which is 0.08 μB per atom, changes by −9.18% when squeezed and by +10.20% when stretched, so d ln m/d ln V is 4.84. The net moment changes by −0.022 and +0.019 μB per formula unit.", "The remaining notes are on the crystal's structure and ground state.", "DFT often gives a metal weak moments that the real one lacks, so this one's may not be real."]}, "run_times": {"this_property": ["r²SCAN relaxation in a fixed cell, 3 runs (12 atoms, 726 k-points, spin-polarised): from 2.1 min to 4.8 min (both of those: 3 steps) on 4 vCPUs (AMD EPYC), summing to 9.2 min.", "r²SCAN relaxation in a fixed cell, 2 runs (12 atoms, 726 k-points, spin-polarised): 41 s (3 steps) and 42 s (1 step) on 16 vCPUs (Intel Xeon).", "Together these used 59 vCPU-minutes."]}}